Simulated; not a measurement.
{"formula": "Sc2CSe", "space_group": "R-3m", "property": "electric field gradients and quadrupole couplings", "method": {"name": "r²SCAN", "program": "dft", "known_error": "In our tests on 74 crystals, 83 quadrupole couplings of various elements lay typically 10% from the measured ones, and within 25% four times in five, though small ones can be far off."}, "notes": ["The gradients are for atoms at rest. Vzz is the tensor's principal value of largest size. A coupling is the size of eQVzz/h, for the isotope's tabulated quadrupole moment Q (Stone, IAEA, INDC(NDS)-0833, 2021)."], "caution": "Some of these results are doubtful; see the notes after them.", "structure": {"cell": {"a": 3.509, "c": 18.384}, "sites": [["Sc", "6c", 0, 0, 0.2675], ["C", "3a", 0, 0, 0], ["Se", "3b", 0, 0, 0.5]], "relaxed_in": "r²SCAN", "starting_structure": "a calculated one from the Alexandria database"}, "values": {"sites": {"Sc": {"Vzz_1e21_V_per_m2": 0.65, "asymmetry": 0.0, "Vzz_axis": "along c", "isotope": "45Sc", "quadrupole_coupling_size_MHz": 3.45, "highest_NQR_line_MHz": 0.739}, "C": {"Vzz_1e21_V_per_m2": 0.14, "asymmetry": 0.0}, "Se": {"Vzz_1e21_V_per_m2": 5.14, "asymmetry": 0.0}}}, "ground_state": {"method": "r²SCAN", "program": "dft", "energy_above_hull_meV_per_atom": 7, "magnetic_order": "none"}, "notes_on_the_results": {"notes": ["At C and Se, a coarser mesh of k-points may change the gradient by up to a quarter, or by 0.04 × 10²¹ V/m² where it is small.", "The remaining notes are on the crystal's structure and ground state.", "The crystal lies 7 meV per atom above another structure of this formula, one from OQMD in space group P6_3/mmc."]}, "run_times": {"this_property": ["r²SCAN single point with electric field gradients, 2 runs (4 atoms): 6 s (6,912 k-points) and 10 s (16,384 k-points) on 16 vCPUs (AMD EPYC)."]}}